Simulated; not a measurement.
{"formula": "LaRu2Ga5", "space_group": "Immm", "property": "electric field gradients and quadrupole couplings", "method": {"name": "r²SCAN", "program": "dft", "known_error": "In our tests on 74 crystals, 83 quadrupole couplings of various elements lay typically 10% from the measured ones, and within 25% four times in five, though small ones can be far off."}, "notes": ["The gradients are for atoms at rest. Vzz is the tensor's principal value of largest size. A coupling is the size of eQVzz/h, for the isotope's tabulated quadrupole moment Q (Stone, IAEA, INDC(NDS)-0833, 2021). A site's number counts its element's sites in the structure's order."], "caution": "Some of these results are doubtful; see the notes after them.", "structure": {"cell": {"a": 4.053, "b": 6.991, "c": 10.322}, "sites": [["La", "2a", 0, 0, 0], ["Ru", "4j", 0.5, 0, 0.2683], ["Ga", "2d", 0.5, 0, 0.5], ["Ga", "8l", 0, 0.1943, 0.3496]], "relaxed_in": "r²SCAN", "starting_structure": "a calculated one from the Alexandria database"}, "values": {"sites": {"La": {"Vzz_1e21_V_per_m2": 9.67, "asymmetry": 0.25, "isotope": "139La", "quadrupole_coupling_size_MHz": 48.2, "highest_NQR_line_MHz": 10.3}, "Ru": {"Vzz_1e21_V_per_m2": -5.18, "asymmetry": 0.11, "isotope": "101Ru", "quadrupole_coupling_size_MHz": 57.6, "highest_NQR_line_MHz": 17.2}, "Ga1": {"Vzz_1e21_V_per_m2": -17.3, "asymmetry": 0.3, "Vzz_axis": "along c (towards a neighbouring Ru)", "isotope": "69Ga", "quadrupole_coupling_size_MHz": 71.5, "highest_NQR_line_MHz": 36.2}, "Ga2": {"Vzz_1e21_V_per_m2": 5.63, "asymmetry": 0.69, "Vzz_axis": "at 56° to its shortest bond (to Ru)", "isotope": "69Ga", "quadrupole_coupling_size_MHz": 23.3, "highest_NQR_line_MHz": 12.5}}}, "ground_state": {"method": "r²SCAN", "program": "dft", "energy_above_hull_meV_per_atom": 90, "magnetic_order": "none"}, "notes_on_the_results": {"notes": ["By Löwdin's projections, Ga1's p orbital along the axis of Vzz holds 0.82 electrons, and the two across it 0.61 each on average; Ga2's p orbital along the axis of Vzz holds 0.64 electrons, and the two across it 0.71 each on average. These counts move charge from anions to cations, so they compare only between sites with like neighbours, and to about 0.03 electron. In our tests such counts followed large changes of a gradient, but not always those of about 10%.", "At La and Ru, a coarser mesh of k-points may change the gradient by up to a quarter, or by 0.04 × 10²¹ V/m² where it is small."]}, "run_times": {"this_property": ["r²SCAN single point with electric field gradients, 2 runs (8 atoms): 25 s (1,536 k-points) and 29 s (2,560 k-points) on 16 vCPUs (Intel Xeon).", "r²SCAN single point (8 atoms, 576 k-points): 49 s on 4 vCPUs (Intel Xeon).", "Together these used 18 vCPU-minutes."]}}